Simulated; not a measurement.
{"formula": "Zn2Ti3O8", "space_group": "P4_332", "property": "point defect", "of": {"defect": "Nb on Ti's site"}, "method": {"name": "HSE06 supercell at one k-point, with the atoms held where r²SCAN left them after a search in PBEsol, and corrected for its size", "program": "VASP 6.6.1, with our DFT code for the band gap and the permittivities, and pydefect 0.10.1 for the correction", "known_error": "Twenty donors' levels were 0.13 eV from measured ones on average, but the eight deeper than 0.1 eV were 0.3 off and the worst 1.2."}, "notes": ["Charges from +1 to −1 were calculated, in a supercell of 104 atoms whose images lie 11.8 Å apart. There, at one mean-value k-point, away from Γ, VASP relaxed ten defect structures with PBEsol, and then, with r²SCAN, the best at each charge that the defect held. A relaxation stops, often at its first step in the second functional, once it is predicted to gain under 4 meV more in the first or 8 meV in the second, and that gain is counted. One that runs out of steps may have up to 50 meV left. The size correction (after Kumagai and Oba) uses a static permittivity of 23.", "Only the nearest neighbours are listed, so longer bonds may be left out.", "In such a compound of Ti, HSE06's gap may be too wide as well as too narrow, and the levels' depths err with it.", "The remaining notes are on the crystal's structure and ground state.", "In a wide-gap oxide of Ti, V, Nb, Ta, Mo or W, the gap in r²SCAN is typically 0 to 15% below the measured edge of absorption, by our tests."], "caution": "Some of these results are doubtful; see the notes after them.", "structure": {"cell": {"a": 8.375}, "sites": [["Zn", "8c", 0.2565, 0.2565, 0.2565], ["Ti", "12d", 0.125, 0.3628, 0.8872], ["O", "8c", 0.3916, 0.3916, 0.3916], ["O", "24e", 0.1071, 0.1397, 0.3911]], "relaxed_in": "r²SCAN", "starting_structure": "a calculated one from the Open Quantum Materials Database"}, "values": {"host_band_gap_eV": 4.42, "stable_charges": [1, 0], "further_charges_may_be_stable": true, "transition_levels": [{"charges": "+1/0", "above_valence_band_eV": 4.04, "below_conduction_band_eV": 0.37}]}, "ground_state": {"method": "r²SCAN", "program": "our DFT code", "energy_above_hull_meV_per_atom": 0, "magnetic_order": "none"}, "notes_on_the_results": {"notes": ["VASP then ran HSE06 on two of the defect's structures and on the perfect cell, with the atoms held. Those are the states that were stable in r²SCAN or might become so, with any other spin that lay lowest in PBEsol but that neither of the two could hold, and the hybrid hasn't tested any other charge. The valence-band top is the perfect cell's highest level, moved by r²SCAN's step from its k-point to the true top, and the gap of 4.4 eV is HSE06's by our DFT code.", "As the Fermi level rises through the gap, the defect's charge goes from +1 to 0. (+1/0) lies 4.04 eV above the valence-band top and 0.37 eV below the conduction-band bottom. No negative state was found to be stable in the gap (but no starting structure put a second electron into the first one's distortion).", "Counting from the valence-band top, the study from r²SCAN's energies, in the same gap, has (+1/0) at 4.04 eV. That study's energy at a charge of 0 isn't plain r²SCAN's, whose self-interaction tends to spread a carrier. The trapped electron's energy is taken from its orbital, as calculated in the same structure without that carrier.", "At a charge of +1, it has 6 O at 1.91 to 2.11 Å, where Ti had 6 O at 1.86 to 2.06 Å. At a charge of 0, with one unpaired electron and 81% of the atoms' spin on one Nb, it has 6 O at 1.97 to 2.16 Å, where Ti had 6 O at 1.86 to 2.06 Å.", "With self-interaction taken out, the study in r²SCAN traps an electron 0.38 eV from the conduction-band bottom, at a charge of 0. Methods can differ by half an eV or more on such a carrier, even on one structure.", "Where Nb has a partly filled d or f shell, its levels are less sure, since its structures and spins come from semilocal functionals, and a hybrid too can misplace such a shell. At a charge of −1 the extra electrons spread widely from each of the search's usual starting structures that settled in PBEsol, whose conduction band lies too low. So four distorted starting structures were relaxed again at a k-point where that band lies 0.22 eV higher. None gave a settled structure with those electrons localised in the gap. A DX centre isn't ruled out.", "The remaining notes are on the crystal's structure and ground state.", "Learned potentials relaxed some other structures of this formula and put them higher, and DFT didn't calculate them, so one may still be lower."]}, "run_times": {"this_property": ["Our DFT code, r²SCAN single point (52 atoms, 3×3×3 k-mesh): 46 s on 4 vCPUs (Intel Xeon Platinum 8259CL).", "Our DFT code, HSE06 single point with band energies (52 atoms, 3×3×3 k-mesh, bands at 1 k-point): 3.3 min on 32 vCPUs (AMD EPYC).", "Our DFT code, r²SCAN single point with band energies (52 atoms, 32 k-points, bands at 4 k-points): 13 s on 16 vCPUs (AMD EPYC).", "Our DFT code, r²SCAN DFPT Γ-point phonons, permittivity and Born charges with their ground state (52 atoms, 3×3×3 k-mesh, further k-points of its own for the field's response): 6.8 min on 4 vCPUs (AMD EPYC 9R45).", "pydefect, finite-size charge corrections, 17 runs: 2 to 4 s each on 4 vCPUs, summing to 49 s.", "Its runs, timed or not, include those on the perfect crystal, and the semilocal search for the defect's structures."]}}